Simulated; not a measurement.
{"series": "Core levels after a step on amorphous SiO₂ with 4.1 OH per nm²: first M(NMe₂)₄ binds at O–H and loses NMe₂ as HNMe₂; and in this step the grafted group loses NMe₂ as HNMe₂ to another O–H", "what_changes": "the central atom M", "about": "These values are gathered from the members' own records, and the series may have further members that aren't given here. A pair of members is compared in the methods that have both. The methods disagree on it if two put it in opposite orders, each by more than any stated margin, and it's otherwise too close to tell if one is within that margin. Signs are counted likewise. A percentage is null where the mean size is within the margin. Agreement between methods doesn't show that they're right.", "quantities": [{"quantity": "N 1s binding energy from the clean face's vacuum level, in eV", "methods_and_checks": ["Plane-wave PAW DFT in VASP 6.6.1, as the difference of total energies with and without a core hole, corrected on a surface for the hole's periodic images. Each functional takes the same structure, which r²SCAN+rVV10 in our DFT code relaxed, mostly from a learned potential's proposal. Each element's binding energies are tied to one measured line, so the functionals' agreement on their size shows little, and it's their changes between members that test them. The runs have a frozen core, and on our test molecules r²SCAN's 2p shifts of Al, Si, P and S were on average 6 to 7% larger than all-electron PySCF's, by up to 0.6 eV, and some metals' were off by as large a share or more. A small shift whose initial- and final-state parts nearly cancel can be off by a larger one. A member with unlike atoms of an element gives the sort that its note names. Unless the quantity names an element, that atom can be of another element from one member to the next, as the one that binds comes first. Outside metals each face has its own zero, its vacuum level, so a change of binding energy between faces includes that of their potentials, and spectra wouldn't show it as it stands. Members can differ in their site and coverage, and their own records have the known errors."], "members": [{"member": "Sn", "note": "1s of N in C4H12N2Sn, bonded to 2 C and Sn; the mean of 1 at 404.31 and 1 at 404.90 in r²SCAN; its sort is unchecked against measurements", "r²SCAN": 404.61, "HSE06": 404.71, "PBEsol": 404.76}, {"member": "Zr", "note": "1s of N in C4H12N2Zr, bonded to 2 C and Zr; its own record has a doubt; its sort is unchecked against measurements", "r²SCAN": 403.44, "HSE06": 403.5, "PBEsol": 403.59}], "agreement": {"margin": 0.1, "all methods": {"on_each_member's_sign": {"agree": 2, "disagree": 0}, "on_each_pair's_order": {"agree": 1, "disagree": 0}}, "HSE06 against r²SCAN": {"on_each_member's_sign": {"agree": 2, "disagree": 0}, "on_each_pair's_order": {"agree": 1, "disagree": 0}, "mean_difference": 0.08, "mean_absolute_difference_as_percent_of_the_mean_size": 0.0, "mean_absolute_difference_in_changes_between_members_as_percent_of_their_mean_size": 3.4}, "PBEsol against r²SCAN": {"on_each_member's_sign": {"agree": 2, "disagree": 0}, "on_each_pair's_order": {"agree": 1, "disagree": 0}, "mean_difference": 0.15, "mean_absolute_difference_as_percent_of_the_mean_size": 0.0, "mean_absolute_difference_in_changes_between_members_as_percent_of_their_mean_size": 0.0}}}, {"quantity": "C 1s binding energy from the clean face's vacuum level, in eV", "methods_and_checks": ["Plane-wave PAW DFT in VASP 6.6.1, as the difference of total energies with and without a core hole, corrected on a surface for the hole's periodic images. Each functional takes the same structure, which r²SCAN+rVV10 in our DFT code relaxed, mostly from a learned potential's proposal. Each element's binding energies are tied to one measured line, so the functionals' agreement on their size shows little, and it's their changes between members that test them. The runs have a frozen core, and on our test molecules r²SCAN's 2p shifts of Al, Si, P and S were on average 6 to 7% larger than all-electron PySCF's, by up to 0.6 eV, and some metals' were off by as large a share or more. A small shift whose initial- and final-state parts nearly cancel can be off by a larger one. A member with unlike atoms of an element gives the sort that its note names. Unless the quantity names an element, that atom can be of another element from one member to the next, as the one that binds comes first. Outside metals each face has its own zero, its vacuum level, so a change of binding energy between faces includes that of their potentials, and spectra wouldn't show it as it stands. Members can differ in their site and coverage, and their own records have the known errors."], "members": [{"member": "Sn", "note": "1s of C in C4H12N2Sn, bonded to 3 H and N; its sort is unchecked against measurements", "r²SCAN": 291.64, "HSE06": 291.67, "PBEsol": 291.59}, {"member": "Zr", "note": "1s of C in C4H12N2Zr, bonded to 3 H and N; its own record has a doubt; its sort is unchecked against measurements", "r²SCAN": 291.17, "HSE06": 291.19, "PBEsol": 291.13}], "agreement": {"margin": 0.1, "all methods": {"on_each_member's_sign": {"agree": 2, "disagree": 0}, "on_each_pair's_order": {"agree": 1, "disagree": 0}}, "HSE06 against r²SCAN": {"on_each_member's_sign": {"agree": 2, "disagree": 0}, "on_each_pair's_order": {"agree": 1, "disagree": 0}, "mean_difference": 0.025, "mean_absolute_difference_as_percent_of_the_mean_size": 0.0, "mean_absolute_difference_in_changes_between_members_as_percent_of_their_mean_size": 2.1}, "PBEsol against r²SCAN": {"on_each_member's_sign": {"agree": 2, "disagree": 0}, "on_each_pair's_order": {"agree": 1, "disagree": 0}, "mean_difference": -0.045, "mean_absolute_difference_as_percent_of_the_mean_size": 0.0, "mean_absolute_difference_in_changes_between_members_as_percent_of_their_mean_size": 2.1}}}, {"quantity": "shift from the substrate's own line, of a surface atom that the species has changed, in eV", "methods_and_checks": ["Plane-wave PAW DFT in VASP 6.6.1, as the difference of total energies with and without a core hole, corrected on a surface for the hole's periodic images. Each functional takes the same structure, which r²SCAN+rVV10 in our DFT code relaxed, mostly from a learned potential's proposal. Each element's binding energies are tied to one measured line, so the functionals' agreement on their size shows little, and it's their changes between members that test them. The runs have a frozen core, and on our test molecules r²SCAN's 2p shifts of Al, Si, P and S were on average 6 to 7% larger than all-electron PySCF's, by up to 0.6 eV, and some metals' were off by as large a share or more. A small shift whose initial- and final-state parts nearly cancel can be off by a larger one. A member with unlike atoms of an element gives the sort that its note names. Unless the quantity names an element, that atom can be of another element from one member to the next, as the one that binds comes first. Outside metals each face has its own zero, its vacuum level, so a change of binding energy between faces includes that of their potentials, and spectra wouldn't show it as it stands. Members can differ in their site and coverage, and their own records have the known errors."], "members": [{"member": "Sn", "note": "1s of surface O bonded to Si, and to Sn of the species; its sort is unchecked against measurements", "r²SCAN": -0.77, "HSE06": -0.73, "PBEsol": -0.71}, {"member": "Zr", "note": "1s of surface O bonded to Si, and to Zr of the species; its own record has a doubt; its sort is unchecked against measurements", "r²SCAN": -1.49, "HSE06": -1.44, "PBEsol": -1.41}], "agreement": {"margin": 0.1, "all methods": {"on_each_member's_sign": {"agree": 2, "disagree": 0}, "on_each_pair's_order": {"agree": 1, "disagree": 0}}, "HSE06 against r²SCAN": {"on_each_member's_sign": {"agree": 2, "disagree": 0}, "on_each_pair's_order": {"agree": 1, "disagree": 0}, "mean_difference": 0.045, "mean_absolute_difference_as_percent_of_the_mean_size": 4.0, "mean_absolute_difference_in_changes_between_members_as_percent_of_their_mean_size": 1.4}, "PBEsol against r²SCAN": {"on_each_member's_sign": {"agree": 2, "disagree": 0}, "on_each_pair's_order": {"agree": 1, "disagree": 0}, "mean_difference": 0.07, "mean_absolute_difference_as_percent_of_the_mean_size": 6.2, "mean_absolute_difference_in_changes_between_members_as_percent_of_their_mean_size": 2.8}}}]}